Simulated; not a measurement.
{"formula": "Zn3V2Si4O14", "space_group": "C2/c", "property": "refractive index and optical absorption", "method": {"name": "r²SCAN+U by independent particles, moved to HSE06's gap, without excitons, local fields, phonons or spin–orbit coupling", "program": "dft", "known_error": "We have no test on magnets, and in our tests on 54 other crystals with direct gaps over 1.2 eV, it missed the refractive index measured below the gap by 3% on average."}, "notes": ["The onsets share the error of HSE06's gap. In our tests on seven magnetic oxides of Ti or V, HSE06's gap was 0.9 to 2.2 eV wider than the measured one.", "Coordinates of k are in the reciprocal axes of the conventional cell.", "The remaining notes are on the crystal's structure and ground state.", "In our tests on oxides, the gap in r²SCAN with a U missed measured ones by 0.5 eV on average, and was about as often too wide as too narrow.", "r²SCAN+U can choose the wrong magnetic order, or give one to a crystal that really has none."], "caution": "Some of these results are doubtful; see the notes after them.", "values": {"refractive_index_at_long_wavelengths": 1.8, "electronic_permittivity": 3.25, "refractive_index_at_589_nm": 1.85, "refractive_index_at_589_nm_by_polarisation": {"nearly perpendicular to the bc plane": 1.79, "along b": 1.83, "at 3° from c": 1.92}, "birefringence_at_long_wavelengths": 0.091, "birefringence_at_589_nm": 0.135, "abbe_number": 18, "onset_of_direct_absorption_at_1_per_μm_eV": 3.26, "onset_above_band_gap_eV": 0.24, "onset_of_direct_absorption_at_10_per_μm_eV": 3.29, "direct_absorption_at_589_nm_per_μm": 0, "efficiency_of_an_ideal_solar_cell_0.5_μm_thick_by_direct_absorption_percent": 2.4}, "structure": {"cell": {"a": 16.22, "b": 7.682, "c": 9.774, "beta": 122.08}, "sites": [["Zn", "4e", 0, 0.3992, 0.25], ["Zn", "8f", 0.1693, 0.1151, 0.3995], ["V", "4a", 0, 0, 0], ["V", "4e", 0, 0.8043, 0.25], ["Si", "8f", 0.1201, 0.3555, 0.0992], ["Si", "8f", 0.1822, 0.29, 0.7077], ["O", "8f", 0.0525, 0.4076, 0.9114], ["O", "8f", 0.0653, 0.2267, 0.164], ["O", "8f", 0.0822, 0.0369, 0.9163], ["O", "8f", 0.0963, 0.1576, 0.6737], ["O", "8f", 0.1526, 0.4855, 0.73], ["O", "8f", 0.2044, 0.3033, 0.565], ["O", "8f", 0.2199, 0.2711, 0.1275]], "relaxed_in": "r²SCAN+U (U = 1 eV on V)", "starting_structure": "a calculated one from the Materials Project"}, "ground_state": {"method": "r²SCAN+U", "program": "dft", "energy_above_hull_meV_per_atom": 90, "magnetic_order": "ferromagnetic", "kind_of_order_is_decided_in_this_method": false}, "notes_on_the_results": {"notes": ["Every transition is moved up by 1.56 eV, which makes the least direct gap 3.12 eV, as in HSE06. The band gap in HSE06 is 3.03 eV, and without a phonon or the flip of a spin nothing is absorbed between the two.", "The transition across r²SCAN+U's least direct gap, at the zone-boundary point k = (1, 0, 0), is forbidden or nearly so: its Kane energy 2|p|²/m is under 0.01 eV. No transition at that point up to 3.0 eV higher has a mean Kane energy of 1 eV.", "The polarisations' onsets lie close together: their spread, from where one reaches 1 per μm to where all do, is 0.06 eV.", "Up to 10 eV, the mean ε₂, smoothed by 0.1 eV, has peaks of 2.1 at 3.4 eV and 2.9 at 8.4 eV.", "Sunlight (AM1.5G) offers 1.7 mA/cm² above the band gap of 3.03 eV, of which a film 500 nm thick on a mirror, with no reflection at its front, absorbs 1.0 by direct transitions. With only the radiative loss of a perfect absorber with that gap, a film's efficiency would be 2.4%. That is as uncertain as the absorption near the edge.", "The shift exceeds the gap that it corrects, so the strength of the absorption near the edge is uncertain. Where that absorption is strong, the index is uncertain too, even at long wavelengths. In a magnet one shift for all transitions is crude, and those within an ion's own shell, which colour many such crystals, are missing.", "The remaining notes are on the crystal's structure and ground state.", "The magnetic order is undecided, since the lowest states are too close to rank with confidence."]}, "run_times": {"this_property": ["HSE06 single point with band energies (46 atoms, 16 k-points, bands at 4 k-points, spin-polarised): 2.9 min on 32 vCPUs (Intel Xeon).", "r²SCAN+U single point with independent-particle optics (46 atoms, 128 k-points, 306 bands, k·p interpolation between the k-points, spin-polarised): 2.8 min on 16 vCPUs (AMD EPYC).", "r²SCAN+U single point with independent-particle optics (46 atoms, 128 k-points, 1 k-point for the optics, 82 empty bands, spin-polarised): 3.8 min on 16 vCPUs (AMD EPYC).", "Together these used 3.3 vCPU-hours."]}}